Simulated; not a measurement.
{"formula": "TiV2Fe", "space_group": "Immm", "property": "Mössbauer parameters", "of": {"nucleus": "57Fe"}, "method": {"name": "r²SCAN", "program": "dft", "known_error": "In our tests its isomer shifts missed 37 measured ones by 0.07 mm/s on average, and its splittings were typically a quarter off, but far more in FeSi, FeP and FeSe and where d orbitals are nearly degenerate."}, "notes": ["The parameters are for atoms at rest. Velocities are for the γ ray of 14.41 keV. The splitting has the sign of eQVzz, for the excited level's tabulated quadrupole moment Q of +160 mb (Stone, IAEA, INDC(NDS)-0833, 2021).", "The isomer shift is against α-iron, at room temperature, from the density at the nucleus by a straight line that is fitted to the measured shifts of 37 sites.", "Where the asymmetry is near 1, the signs and Vzz's axis say little.", "The remaining notes are on the crystal's structure and ground state.", "r²SCAN puts the magnetic metals Cr, Fe and Co too low in energy beside many of their compounds, so one that has been made can seem unstable, most of all where that element is among its competing phases."], "values": {"sites": {"Fe": {"isomer_shift_mm_per_s": -0.32, "quadrupole_splitting_mm_per_s": 0.45, "Vzz_1e21_V_per_m2": 2.4, "asymmetry": 0.91, "Vzz_axis": "along a"}}}, "structure": {"cell": {"a": 2.936, "b": 4.044, "c": 8.753}, "sites": [["Ti", "2a", 0, 0, 0], ["V", "4j", 0.5, 0, 0.2616], ["Fe", "2c", 0.5, 0.5, 0]], "relaxed_in": "r²SCAN", "starting_structure": "a calculated one from the Alexandria database"}, "ground_state": {"method": "r²SCAN", "program": "dft", "energy_above_hull_meV_per_atom": 30, "magnetic_order": "none"}, "notes_on_the_results": {"notes": ["By Löwdin's projections, Fe's d orbitals hold 6.98 electrons, and dxy + dx²−y² − (dxz + dyz)/2 − dz² is +0.03, with z along the axis of Vzz. These counts move charge from anions to cations, so they compare only between sites with like neighbours, and to about 0.03 electron. A positive imbalance makes Vzz more positive, but uneven p orbitals, which aren't counted, often outweigh it."]}, "run_times": {"this_property": ["r²SCAN single point with electric field gradients, 2 runs (4 atoms): 15 s (8,232 k-points) and 39 s (19,773 k-points) on 16 vCPUs (AMD EPYC).", "r²SCAN single point (4 atoms, 4,320 k-points): 41 s on 4 vCPUs (AMD EPYC).", "Together these used 17 vCPU-minutes."]}}